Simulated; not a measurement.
{"formula": "SrIrSn2", "space_group": "Cmcm", "property": "Mössbauer parameters", "of": {"nucleus": "193Ir"}, "method": {"name": "r²SCAN", "program": "dft", "known_error": "These runs use's own PAW data, which differ from the ground state's."}, "notes": ["Spin–orbit coupling is left out, which can move the gradients at and beside Ir and Sn. In our tests it moved some heavy elements' by next to nothing, and Bi's in Bi₂Se₃ by over half."], "values": {"sites": {"Ir": {"isomer_shift_mm_per_s": -0.18, "quadrupole_splitting_mm_per_s": -1.51, "Vzz_1e21_V_per_m2": -9.77, "asymmetry": 0.16, "Vzz_axis": "along a"}}}, "structure": {"cell": {"a": 4.369, "b": 11.645, "c": 7.658}, "sites": [["Sr", "4c", 0, 0.0599, 0.25], ["Ir", "4c", 0, 0.7849, 0.25], ["Sn", "8f", 0, 0.344, 0.0501]], "relaxed_in": "r²SCAN", "starting_structure": "a calculated one from the Alexandria database"}, "ground_state": {"method": "r²SCAN", "program": "dft", "energy_above_hull_meV_per_atom": 0, "magnetic_order": "none"}, "notes_on_the_results": {"notes": ["The parameters are for atoms at rest. Velocities are for the γ ray of 73 keV. The splitting has the sign of eQVzz, for the ground level's tabulated quadrupole moment Q of +751 mb (Stone, IAEA, INDC(NDS)-0833, 2021).", "By Löwdin's projections in the DFT code, Ir's d orbitals hold 8.22 electrons, and dxy + dx²−y² − (dxz + dyz)/2 − dz² is −0.04, with z along the axis of Vzz. These counts move charge from anions to cations, so they compare only between sites with like neighbours, and to about 0.03 electron. A positive imbalance makes Vzz more positive, but uneven p orbitals, which aren't counted, often outweigh it.", "The isomer shift is against Ir metal, from the density at the nucleus by a straight line that is fitted to the measured shifts of 7 sites. So few sites make the known error itself unsure, and five of them are complex ions, which we calculated in salts of our own choice."]}, "run_times": {"this_property": ["r²SCAN single point with electric field gradients (8 atoms, 2,058 k-points): 2.0 min on 4 vCPUs (Intel Xeon).", "r²SCAN single point with electric field gradients on a coarser k-mesh as a check (8 atoms, 960 k-points): 83 s on 4 vCPUs (Intel Xeon).", "r²SCAN single point (8 atoms, 540 k-points): 37 s on 4 vCPUs (AMD EPYC).", "Together these used 16 vCPU-minutes."]}}